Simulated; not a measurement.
{"formula": "VW3Mo6", "space_group": "P2_1/m", "property": "Bader charges", "method": {"name": "r²SCAN, with Bader's analysis of the density", "program": "our DFT code", "known_error": "In our tests on over 100 crystals, our DFT code's and VASP's mean charges of an element differed by 0.01 e in the median, and by about 0.3 e at most, in perchlorates, where our DFT code's match a calculation with all the electrons."}, "notes": ["Sites are numbered by element in the order of the structure's list, and are given only where an element's atoms differ by 0.05 e or more.", "A Bader charge is not an oxidation state: in a salt it's usually smaller, and in an alloy it also counts how the atoms share the space.", "Our own script averages the atoms' charges, and gives any maximum of the density on a bond between two like atoms of a non-metal or metalloid to those atoms.", "Electrons between the atoms, as in an electride, count as an atom's unless the density has a maximum there.", "The values leave out spin–orbit coupling."], "values": {"mean_charges_e": {"V": 0.75, "W": -0.12, "Mo": -0.07}, "charges_of_unlike_sites_e": {"Mo1": -0.19, "Mo2": -0.03, "Mo3": 0.05, "Mo4": -0.19, "Mo5": 0.01, "Mo6": -0.04}, "mean_basin_volumes_Å3": {"V": 10.8, "W": 16.6, "Mo": 15.7}}, "structure": {"cell": {"a": 7.687, "b": 4.444, "c": 9.418, "beta": 105.83}, "sites": [["V", "2e", 0.0491, 0.25, 0.4017], ["W", "2e", 0.25, 0.25, 0.9988], ["W", "2e", 0.4478, 0.25, 0.5983], ["W", "2e", 0.6523, 0.25, 0.2025], ["Mo", "2e", 0.1468, 0.25, 0.697], ["Mo", "2e", 0.3483, 0.25, 0.3003], ["Mo", "2e", 0.5503, 0.25, 0.8997], ["Mo", "2e", 0.7535, 0.25, 0.501], ["Mo", "2e", 0.8507, 0.25, 0.7986], ["Mo", "2e", 0.9511, 0.25, 0.1018]], "relaxed_in": "r²SCAN", "starting_structure": "a calculated one from the Alexandria database"}, "ground_state": {"method": "r²SCAN", "program": "our DFT code", "energy_above_hull_meV_per_atom": 5, "magnetic_order": "none"}, "run_times": {"this_property": ["Our DFT code, r²SCAN single point with Bader charges (20 atoms, 280 k-points): 67 s on 16 vCPUs (Intel Xeon)."]}}